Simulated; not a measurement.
{"formula": "K2Si2O5", "space_group": "Cc", "property": "a structure, formation energy and energy above competing phases from up to four learned potentials", "method": {"name": "a look by learned potentials, starting from the crystal as relaxed in r²SCAN", "program": "UPET 0.3.1; MACE 0.3.16; ASE 3.30", "run_in": "the learned potential PET-MAD", "as_run": ["Learned potentials relaxed the crystal again, with its symmetry kept, so the structure and all values here come from their relaxations and not from DFT's. They give no moments and no gap. This is PET-MAD's structure."], "in_general": "Up to four learned potentials, and not DFT, relax the crystal, its elements and its likeliest competing phases: PET-MAD 1.6 and PET-OMATPES, which learned r²SCAN, and PET-OMat and MACE-MPA-0, which learned PBE. The first that suits it gives the values. None has dispersion or tells magnetic orders apart. For nine in ten dense, nonmagnetic crystals, volume was within 1% of r²SCAN's, and energy above competing phases within 25 meV per atom. ASE relaxes each structure, and our own scripts compare their energies. A gas is taken as a solid, with a fixed correction to r²SCAN's gas in the potentials that learned that functional."}, "notes": ["potential | learned from | space group | volume (Å³ per atom) | formation energy (eV per atom) | height above the lowest mixture (meV per atom) | height above the formula's lowest other listed structure (meV per atom)", "Fixed settings of the potentials' relaxations of a crystal and its competing phases, unless a run says otherwise: BFGS moves the atoms and the cell together, in steps of up to 0.15 Å, until the forces are under 0.003 eV/Å or ten energies in a row lie within 0.04 meV per atom. It stops after 300 steps, or fewer in a cell of over 20 atoms, and has then settled only if its energy moved by under 2 meV per atom in the last fifth of those steps."], "values": {"volume_in_a_learned_potential_at_its_own_relaxed_structure_in_Å³_per_atom": 15.28, "formation_energy_in_a_learned_potential_at_its_own_relaxed_structures_in_eV_per_atom": -2.745, "energy_above_competing_phases_in_a_learned_potential_at_its_own_relaxed_structures_in_meV_per_atom": 6}, "structure": {"cell": {"a": 16.445, "b": 11.258, "c": 9.958, "beta": 116.19}, "sites": [["K", "4a", 0, 0.015, 0], ["K", "4a", 0.0221, 0.2366, 0.7626], ["K", "4a", 0.0611, 0.4768, 0.9441], ["K", "4a", 0.1587, 0.2236, 0.6012], ["K", "4a", 0.3106, 0.2318, -0.0035], ["K", "4a", 0.363, 0.2413, 0.4082], ["Si", "4a", 0.1046, 0.2713, 0.2158], ["Si", "4a", 0.2007, 0.0269, 0.3541], ["Si", "4a", 0.2205, 0.4839, 0.8026], ["Si", "4a", 0.3284, 0.0175, 0.7001], ["Si", "4a", 0.3416, 0.4823, 0.6433], ["Si", "4a", 0.446, 0.2525, 0.8028], ["O", "4a", 0.0404, 0.298, 0.3023], ["O", "4a", 0.047, 0.2432, 0.0455], ["O", "4a", 0.1199, 0.058, 0.7625], ["O", "4a", 0.1614, 0.3804, 0.8191], ["O", "4a", 0.1658, 0.3915, 0.2402], ["O", "4a", 0.1791, 0.1705, 0.3202], ["O", "4a", 0.2374, 0.015, 0.5372], ["O", "4a", 0.2557, 0.4411, 0.677], ["O", "4a", 0.2907, 0.0039, 0.828], ["O", "4a", 0.3086, 0.4815, 0.4605], ["O", "4a", 0.3647, 0.1558, 0.7126], ["O", "4a", 0.3818, 0.3959, 0.22], ["O", "4a", 0.4004, 0.0818, 0.2235], ["O", "4a", 0.4155, 0.3716, 0.6954], ["O", "4a", 0.4641, 0.2762, 0.9689]], "relaxed_in": "r²SCAN", "starting_structure": "a measured one from the Crystallography Open Database"}, "notes_on_the_results": {"notes": ["Learned potentials relaxed the crystal again, with its symmetry kept, so the structure and all values here come from their relaxations and not from DFT's. They give no moments and no gap. This is PET-MAD's structure.", "Relaxed K₂Si₂O₅: space group Cc, 54 atoms in the primitive cell, 15.28 Å³ per atom, 2.59 g/cm³", "{\"group\": \"Cc\", \"cell\": {\"a\": 16.402, \"b\": 11.26, \"c\": 9.957, \"beta\": 116.15}, \"sites\": [[\"K\", \"4a\", 0, 0.0139, 0], [\"K\", \"4a\", 0.0206, 0.2386, 0.7626], [\"K\", \"4a\", 0.0598, 0.4782, 0.9475], [\"K\", \"4a\", 0.1591, 0.2234, 0.6023], [\"K\", \"4a\", 0.3076, 0.2338, -0.0005], [\"K\", \"4a\", 0.3623, 0.242, 0.4113], [\"Si\", \"4a\", 0.1063, 0.2694, 0.2166], [\"Si\", \"4a\", 0.2001, 0.0238, 0.356], [\"Si\", \"4a\", 0.2208, 0.4853, 0.8033], [\"Si\", \"4a\", 0.3277, 0.0172, 0.7017], [\"Si\", \"4a\", 0.3422, 0.4818, 0.6453], [\"Si\", \"4a\", 0.4465, 0.2509, 0.8021], [\"O\", \"4a\", 0.0423, 0.2979, 0.3035], [\"O\", \"4a\", 0.0481, 0.242, 0.0466], [\"O\", \"4a\", 0.1184, 0.0599, 0.764], [\"O\", \"4a\", 0.1585, 0.3846, 0.8169], [\"O\", \"4a\", 0.1698, 0.3877, 0.2412], [\"O\", \"4a\", 0.1798, 0.1673, 0.321], [\"O\", \"4a\", 0.2363, 0.0127, 0.539], [\"O\", \"4a\", 0.2563, 0.4394, 0.6791], [\"O\", \"4a\", 0.2901, 0.011, 0.8305], [\"O\", \"4a\", 0.3092, 0.4832, 0.4625], [\"O\", \"4a\", 0.366, 0.1538, 0.7076], [\"O\", \"4a\", 0.3821, 0.3967, 0.2227], [\"O\", \"4a\", 0.3983, 0.085, 0.2288], [\"O\", \"4a\", 0.4163, 0.3712, 0.6969], [\"O\", \"4a\", 0.4626, 0.2718, 0.9677]]}", "Neighbours: K1 has 7 O at 2.62 to 3.15 Å [4 more O at 3.69 to 3.76 Å]. K2 has 6 O at 2.57 to 2.74 Å [KO₆ octahedron, angles 82 to 101°]. K3 has 6 O at 2.68 to 3.16 Å and 1 K at 3.17 Å [4 more O at 3.61 to 3.71 Å]. K4 has 8 O at 2.71 to 3.18 Å [1 more O at 3.34 Å]. K5 has 7 O at 2.69 to 3.21 Å [2 more O at 3.54 to 3.55 Å]. K6 has 9 O at 2.68 to 3.29 Å [1 more O at 3.74 Å]. Si1, Si2, Si3, Si4, Si5 and Si6 have 4 O at 1.56 to 1.66 Å [SiO₄ tetrahedron, angles 101 to 118°]. O1, O6, O7, O9 and O11 have 2 Si at 1.65 to 1.66 Å (138 to 146° apart) and 2 K at 2.85 to 3.18 Å. O2, O4, O12, O13 and O15 have 1 Si at 1.56 to 1.57 Å and 4 K at 2.62 to 2.89 Å. O3 has 1 Si at 1.56 Å and 3 K (1 at 2.57, 1 at 2.62 and 1 at 2.71 Å). O5 has 2 Si at 1.63 and 1.64 Å (162° apart) and 2 K at 2.86 and 3.29 Å. O8 has 2 Si at 1.66 Å (132° apart) and 2 K at 2.82 and 3.16 Å. O10 and O14 have 2 Si at 1.65 Å (142° apart) and 3 K at 2.96 to 3.21 Å. The shortest Si–Si distance is 3.04 Å and K–Si 3.35 Å.", "PET-MAD | r²SCAN | Cc | 15.28 | −2.745 | −18 | 6", "PET-OMATPES | r²SCAN | Cc | 15.26 | −2.736 | −14 | 5", "PET-OMat | PBE | Cc | 16.07 | −2.517 | −13 | 10", "MACE-MPA-0 | PBE | Cc | 16.09 | −2.473 | −13 | 15", "Each potential's energies are on its own scale. It relaxed the elements too, and the listed phases that were likeliest to compete: 6 compounds of other formulas and 2 other structures of this formula. In PET-MAD the energy above these competing phases is 6 meV per atom, which is the height above the lowest other listed structure.", "In PET-MAD, the lowest mixture is 56% K₂Si₄O₉ (from the Materials Project, space group P-1) and 44% K₂SiO₃ (structure by analogy, space group Cmce), by atoms. In PET-OMATPES, it is 56% K₂Si₄O₉ (from the Materials Project, space group P6_3/m) and 44% K₂SiO₃ (structure by analogy, space group Cmce), by atoms. In PET-OMat and MACE-MPA-0, it is 56% K₂Si₄O₉ (from the Materials Project, space group P-1) and 44% K₂SiO₃ (from the Materials Project, space group P2_1/c), by atoms. In each potential, the formula's lowest other listed structure is K₂Si₂O₅ (structure by analogy, space group P2_1/c).", "Relaxing the crystal took 33 steps in PET-MAD, 23 steps in PET-OMATPES (from PET-MAD's result), 43 steps in PET-OMat and 46 steps in MACE-MPA-0."]}, "run_times": {"this_calculation": ["The learned potentials MACE-MPA-0, PET-MAD, PET-OMat and PET-OMATPES, relaxation in each, 14 runs: from 22 s (2 atoms) to 2.2 min (72 atoms) on 4 vCPUs, summing to 15 min."]}}